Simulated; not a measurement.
{"step": "Ta(CH2)* → Ta* + CH2*", "face": "TaSi₂(10-12)", "about": "Part of a network of reactions for the thermal atomic layer deposition of TaSi2 on itself. The slab was cut from the crystal at rev-vdW-DF2's lattice (a = 4.800, c = 6.586 Å), and is 7.6 Å thick, with its lowest 52% of atoms held and Si outermost. In rev-vdW-DF2 it had the lowest surface energy of 24 endings of 6 low-index faces that aren't polar, each in its smallest cell, at chemical potentials midway between those of the film's equilibria with its two neighbouring solids. In rev-vdW-DF2's tests of this slab with Cl, CO and an adatom, a finer k-mesh than the energies' moved an energy of adsorption by up to 0.009 eV (0.6%), a wider cell (where the site was the same) by 0.01 eV (0.7%), and more held layers by 0.06 eV (3.8%), where the percentages are of those energies' mean size.", "method": "Plane-wave PAW DFT in our DFT code. rev-vdW-DF2 made the structures and vibrations, from starts that learned potentials proposed, and r²SCAN+rVV10, optB88-vdW and RPBE are single points on those structures. optB88-vdW is close kin to rev-vdW-DF2, so their agreement shows little, and RPBE has no dispersion, so it binds large fragments too weakly. A star marks what is adsorbed. Each fragment is alone in its cell on a clean face, where a film that grows is crowded and rough. Energies are electronic, with no zero-point energy unless they say so. The slab is Ta27Si60, with its lowest 45 atoms held, in a cell of 1.53 nm² by 22.5 Å, with a dipole correction. Its k-mesh is 2×2 shifted for structures and 3×3 shifted for energies, which are extrapolated from a Gaussian smearing of 0.2 eV. Each energy had a search for lower electronic states. rev-vdW-DF2's also tested for a magnet, and the other methods have spin only where it found one. Wavenumbers are with the slab held still, so by the reduced mass the stretch of a bond to one of its atoms is too low, by up to about half where that atom is much the lighter. Reactants and products are each at their lowest found, and apart, from runs that aren't among those timed here. Atoms count as bonded within 1.22 times the sum of their covalent radii plus 0.1 Å, and hollows of different stacking aren't told apart.", "search": "The learned potential PET-MAD began 18 scans and 40 guesses with the bonds half made, and refined the lowest, which it also tried at 24 other places. Another learned potential climbed from 32 copies of the lowest tops. DFT tried 2 of the lowest paths, and a lower one may exist. Moves between sites and conformers are taken to be faster than the step. One calculator jumped between all these structures, which is the likely cause of any warning on its trajectory's energy.", "known_errors": ["Against 15 barriers of small molecules on Ru, Rh, Ir and NiAl, derived from measurements (three are those of functionals that match molecular beams, one of them RPBE), the mean absolute error was 0.41 eV (46% of the mean size) in rev-vdW-DF2, 0.50 (55%) in r²SCAN+rVV10, 0.35 (39%) in optB88-vdW and 0.16 (18%) in RPBE. On average rev-vdW-DF2 put the 7 from the gas 0.56 eV (77%) too low, the 5 splittings on the surface 0.29 eV (31%) too low and the 3 recombinations 0.28 eV (22%) too high. In rev-vdW-DF2, 29 differences between them of over 0.2 eV (0.87 on average) were 58% off, and 86% had the right sign. So rev-vdW-DF2 missed our pass mark (0.2 eV and 25%, with differences under 50% off and 85% right in sign). RPBE met it. Trends between faces are barely tested. No measured case had a halogen, a precursor or a large ligand, or was on Mo or a silicide.", "In all 26 whole reactions that were checked against tabulated enthalpies (of metal halides, carbonyls and RuO₄), all four methods put the way from the gaseous precursor to the film too far uphill, by a mean 1.6 to 1.9 eV a molecule (47% to 57% of the mean size). Their spread doesn't show this error, and how it's shared among the steps is unknown.", "A random 162 steps were searched again on PET-MAD alone, about three times as hard and from another seed. In rev-vdW-DF2 its top was over 0.1 eV lower (about 14% of a typical barrier) in 24, and that much higher in 11. Only 10 of the lower ones were converged saddles that lead to the products, and those were at most 0.5 eV lower.", "As a test of the program alone, VASP made r²SCAN+rVV10 single points on the same structures for 1099 steps of smaller fragments without spin. Its barriers differed from our DFT code's by a mean 0.004 eV (0.6% of their mean size), and by at most 0.03."], "outcome": "The top is a saddle that was converged on DFT's forces, with a negative curvature along its mode. DFT relaxations from its two sides gave the structures before and after it. Those could stop at 0.05 eV/Å, so either may be a shelf and no true minimum.", "top_above_the_reactants_eV": {"rev-vdW-DF2": 1.04, "r²SCAN+rVV10": 1.15, "optB88-vdW": 1.02, "RPBE": 1.34, "range": "0.32 eV, 28% of their mean size (0.13 eV without RPBE)"}, "reaction_energy_eV": {"rev-vdW-DF2": 0.31, "r²SCAN+rVV10": 0.35, "optB88-vdW": 0.32, "RPBE": 0.53, "range": "0.22 eV, 58% of their mean size (0.04 eV without RPBE)", "signs": "agree"}, "rates": {"about": "By transition-state theory, at kT/h over the highest in free energy of the top and the two sides, with no tunnelling, diffusion or count of equivalent paths. Where two fragments meet, a constant is per site, and is to be multiplied by both coverages. The adsorbate's atoms vibrate harmonically on a rigid slab, with imaginary modes and those under 50 cm⁻¹ raised to that, which understates the entropy of what is loosely bound.", "°C": [200, 300, 400], "forward": {"rev-vdW-DF2_zero_point_change_to_the_top_eV": -0.04, "rev-vdW-DF2_prefactor_over_the_top_at_300_°C_per_s": "5.2e+12", "log10_rate_constant_per_s": {"rev-vdW-DF2": [2.0, 3.9, 5.3], "r²SCAN+rVV10": [0.8, 2.9, 4.4], "optB88-vdW": [2.2, 4.0, 5.3], "RPBE": [-1.2, 1.3, 3.0], "range": [3.4, 2.7, 2.3], "range_without_RPBE": [1.4, 1.1, 0.9]}}, "backward": {"rev-vdW-DF2_zero_point_change_to_the_top_eV": -0.03, "rev-vdW-DF2_prefactor_over_the_top_at_300_°C_per_s": "8.1e+12", "log10_rate_constant_per_s": {"rev-vdW-DF2": [5.5, 6.8, 7.8], "r²SCAN+rVV10": [4.6, 6.1, 7.2], "optB88-vdW": [5.6, 6.9, 7.9], "RPBE": [4.6, 6.1, 7.1], "range": [1.0, 0.8, 0.8], "range_without_RPBE": [1.0, 0.8, 0.7]}}}, "in_rev-vdW-DF2": {"apart": {"Ta(CH2)*": "Ta to 5 Si and 2 Ta; C to 1 Si", "Ta*": "Ta to 5 Si and 2 Ta", "CH2*": "C to 1 Si and 2 Ta; H to 1 Ta"}, "along_the_path": {"before": {"eV_against_the_top_on_the_structures_mesh": -0.24, "parting_Ta1–C2_Å": 2.31, "bonded": "Ta to 3 Si and 2 Ta; C to 1 Si and 1 Ta"}, "top": {"eV_against_the_top_on_the_structures_mesh": 0.0, "parting_Ta1–C2_Å": 2.68, "bonded": "Ta to 3 Si and 2 Ta; C to 1 Si and 1 Ta"}, "after": {"eV_against_the_top_on_the_structures_mesh": -0.05, "parting_Ta1–C2_Å": 3.29, "bonded": "Ta to 4 Si and 2 Ta; C to 1 Si and 2 Ta; H to 1 Ta"}}, "at_the_top": {"bonds_to_the_slab_Å": {"Ta1–Ta(s)": [2.58, 2.75], "Ta1–Si(s)": [2.61, 2.67, 2.75], "C2–Si(s)": [1.94], "C2–Ta(s)": [2.32]}, "own_bonds_Å": {"Ta1–C2": 2.68, "C2–H3": 1.12, "C2–H4": 1.11}, "bader_charge_e": -0.45, "bader_charges_e": {"Ta1": 0.62, "C2": -1.11, "H3": 0.0, "H4": 0.04}, "work_function_eV": {"clean": 4.94, "with_it": 4.46}, "d_band_centre_of_the_bonded_atoms_when_clean_eV": 0.59, "largest_move_of_a_slab_atom_Å": 0.27, "wavenumbers_cm-1": "93i 90 109 156 351 454 524 633 813 1306 2714 2905", "structure_Å": "Ta1 0.00 0.00 0.61; C2 2.04 -1.71 0.86; H3 1.70 -2.74 1.15; H4 2.23 -1.17 1.80; Ta(s) -1.65 0.07 -1.59; Ta(s) 1.38 -1.10 -1.28; Si(s) -0.60 2.42 -0.55; Si(s) -1.09 -2.22 -0.23; Si(s) 2.07 1.45 -0.27; Si(s) 3.77 -1.59 -0.01"}}, "doubts": ["Some of these results are doubtful; see the notes after them."], "notes_on_the_results": {"doubts": ["CH2* moves an atom of the slab by 0.92 Å, so it doesn't simply lie on the face as that was cut."]}, "run_times": ["a search for a fragment's poses with the learned potential PET-MAD (91 atoms): 143 s on 16 vCPUs (AMD EPYC).", "a search for a step's saddles with the learned potential PET-MAD (91 atoms): 1,267 s on 16 vCPUs (Intel Xeon).", "rev-vdW-DF2 search for a saddle and its ends in our DFT code, with the learned potential PET-MAD choosing the steps, 2 runs (91 atoms): 341 to 6,103 s each on 16 vCPUs (AMD EPYC, Intel Xeon).", "rev-vdW-DF2 relaxation of a slab in our DFT code (87 atoms): 36 s on 16 vCPUs (AMD EPYC).", "rev-vdW-DF2 single point on a slab in our DFT code, with a search for lower electronic states, 3 runs (87 to 91 atoms): 24 to 963 s each on 16 vCPUs (AMD EPYC, Intel Xeon).", "r²SCAN+rVV10 single point on a slab in our DFT code, with a search for lower electronic states, 2 runs (87 to 91 atoms): 109 to 270 s each on 16 vCPUs (AMD EPYC).", "optB88-vdW single point on a slab in our DFT code, with a search for lower electronic states, 2 runs (87 to 91 atoms): 45 to 103 s each on 16 vCPUs (AMD EPYC).", "RPBE single point on a slab in our DFT code, with a search for lower electronic states, 2 runs (87 to 91 atoms): 39 to 93 s each on 16 vCPUs (AMD EPYC).", "searches for saddles and their ends with a learned potential, and not DFT (91 atoms): 27 s on one shared H100.", "rev-vdW-DF2 force constants of an adsorbate by finite differences in our DFT code (91 atoms): 1,237 s on 16 vCPUs (Intel Xeon)."]}